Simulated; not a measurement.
{"formula": "Sr2GeAsN", "space_group": "P2_1/m", "property": "refractive index and optical absorption", "method": {"name": "r²SCAN by independent particles, moved to HSE06's gap, without excitons, local fields, phonons or spin–orbit coupling", "program": "dft", "known_error": "In our tests on 54 crystals with direct gaps over 1.2 eV, it missed the refractive index measured below the gap by 3% on average, while Abbe numbers were about a quarter too high, and absorption near the edge was often only half the measured."}, "notes": ["Coordinates of k are in the reciprocal axes of the conventional cell."], "caution": "Some of these results are doubtful; see the notes after them.", "structure": {"cell": {"a": 6.711, "b": 3.978, "c": 9.314, "beta": 108.4}, "sites": [["Sr", "2e", 0.2015, 0.25, 0.4502], ["Sr", "2e", 0.2108, 0.25, 0.8746], ["Ge", "2e", 0.5447, 0.25, 0.3108], ["As", "2e", 0.6827, 0.25, 0.8346], ["N", "2e", 0.823, 0.25, 0.3155]], "relaxed_in": "r²SCAN", "starting_structure": "a calculated one from the Alexandria database"}, "values": {"refractive_index_at_long_wavelengths": 3.1, "electronic_permittivity": 9.62, "refractive_index_at_589_nm": 3.73, "refractive_index_at_589_nm_by_polarisation": {"at 11° from c": 3.05, "at 29° from a": 3.89, "along b": 4.16}, "birefringence_at_long_wavelengths": 0.664, "birefringence_at_589_nm": 1.105, "abbe_number": null, "onset_of_direct_absorption_at_1_per_μm_eV": 1.22, "onset_above_band_gap_eV": 0.64, "onset_of_direct_absorption_at_10_per_μm_eV": 1.73, "direct_absorption_at_589_nm_per_μm": 20, "efficiency_of_an_ideal_solar_cell_0.5_μm_thick_by_direct_absorption_percent": 10.8}, "ground_state": {"method": "r²SCAN", "program": "dft", "energy_above_hull_meV_per_atom": 103, "magnetic_order": "none"}, "notes_on_the_results": {"notes": ["Every transition is moved up by 0.26 eV, which makes the least direct gap 1.15 eV, as in HSE06. The band gap in HSE06 is 0.58 eV, and without phonons nothing is absorbed between the two.", "The transition across r²SCAN's least direct gap, at a point near k = (0.3, 0, −0.26), is weak: its Kane energy 2|p|²/m is 0.20 eV, as a mean over polarisations. The first transition at that point whose mean Kane energy is 1 eV or more lies 0.88 eV higher.", "Some polarisation reaches 1 per μm at 1.16 eV, and at 1.46 eV all of them do, a spread of 0.29 eV.", "Up to 8 eV, the mean ε₂, smoothed, has peaks of 9.2 at 2.4 eV and 9.5 at 3.5 eV.", "Light of 589 nm lies above the direct gap, so the index there is the real part of a complex one, which we haven't tested and which can change fast with the wavelength. The mean index doesn't rise from 656 nm to 486, where it is 3.53 and 3.12, so it has no Abbe number.", "Sunlight (AM1.5G) offers 63.3 mA/cm² above the band gap of 0.58 eV, of which a film 500 nm thick on a mirror, with no reflection at its front, absorbs 39.2. With only the radiative loss of a perfect absorber with that gap, a film's efficiency would be 10.8%. That counts only direct absorption. With so indirect a gap a real film also absorbs with a phonon's help, as silicon does, and could be far more efficient.", "The onsets share the error of HSE06's gap. In our tests on 27 semiconductors to which it gave under 1 eV, HSE06 missed the measured gap by 0.2 eV on average.", "The remaining notes are on the crystal's structure and ground state.", "In r²SCAN, a gap as narrow as this crystal's is often half the real one, or less."]}, "run_times": {"this_property": ["HSE06 single point with band energies (10 atoms, 60 k-points, bands at 4 k-points): 83 s on 16 vCPUs (AMD EPYC).", "r²SCAN single point with independent-particle optics, 2 runs (10 atoms, 144 k-points): 16 s (1 k-point for the optics, 36 empty bands) and 8.1 min (64 empty bands) on 4 vCPUs (AMD EPYC).", "Together these used 56 vCPU-minutes."]}}